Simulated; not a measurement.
{"formula": "Sr2CaYTe4", "space_group": "P2/m", "property": "optical response and colour of a metal", "method": {"name": "r²SCAN+rVV10", "program": "dft", "known_error": "In our tests on 21 metals, its reflectance near 633 nm missed the measured one by 4 percentage points in the median, but by 19 to 28 in copper, TiN and AuAl₂, and in an earlier test by 38 in VN."}, "notes": ["The spectrum is that of independent particles, without local fields or spin–orbit coupling. The free electrons' damping isn't calculated, but taken as 0.1 eV. The transitions between bands are smeared by 0.1 eV, and their lifetimes, which would smooth peaks and dips, are left out.", "A reflectance is a flat surface's at normal incidence, and the colour is that of its mirror reflection in daylight. They and ε are means over polarisations. The film is free-standing and has that mean ε, and the sunlight is AM1.5G. The sphere is far smaller than the wavelength, and a value for a range is a mean over photon energy.", "The lowest plasmon is taken as the first energy at which ε₁ rises through zero with an ε₂ under 2, or under 5 if that zero is sharp. The strongest peak of energy loss can lie far higher."], "structure": {"cell": {"a": 7.858, "b": 4.521, "c": 7.907, "beta": 109.23}, "sites": [["Sr", "1a", 0, 0, 0], ["Sr", "1e", 0.5, 0.5, 0], ["Ca", "1f", 0, 0.5, 0.5], ["Y", "1g", 0.5, 0, 0.5], ["Te", "2m", 0.2484, 0, 0.7341], ["Te", "2n", 0.2589, 0.5, 0.2674]], "relaxed_in": "r²SCAN+rVV10", "starting_structure": "a calculated one from the Alexandria database"}, "values": {"unscreened_plasma_energy_of_free_electrons_eV": 2.99, "least_unscreened_plasma_energy_over_polarisations_eV": 2.85, "polarisation_of_plasmon_and_onset": "in the direction in which the crystal conducts best", "lowest_plasmon_eV": 1.26, "interband_onset_eV": null, "width_of_clear_window_above_plasmon_eV": 1.68, "reflectance_percent": {"450 nm": 21, "550 nm": 16, "633 nm": 13, "650 nm": 12}, "permittivity_at_633_nm": {"ε1": 4.4, "ε2": 0.76}, "interband_ε2": {"0.5 eV": 0.2, "0.75 eV": 0.51, "1 eV": 1.5, "1.25 eV": 0.76, "1.5 eV": 0.58, "2 eV": 0.61, "3 eV": 1.6, "5 eV": 8.2}, "colour_CIELAB": {"L*": 47, "a*": 0, "b*": -11, "C*": 11}, "sunlight_absorbed_by_an_opaque_piece_percent": 74, "daylight_through_a_10_nm_film_percent": 88, "width_of_hyperbolic_range_eV": 0.0, "absorption_of_a_small_sphere_in_water_um2_per_um3": {"400 to 700 nm": 2.1, "700 to 1350 nm": 13}, "mean_interband_ε2_from_800_to_2500_nm": 0.81}, "ground_state": {"method": "r²SCAN+rVV10", "program": "dft", "energy_above_hull_meV_per_atom": 28, "magnetic_order": "none"}, "notes_on_the_results": {"notes": ["The free electrons' plasma energy is 2.99 eV (3.2 along b, 2.9 at 43° from c and 2.8 at 23° from a). The plasmon is given for light polarised in the direction in which the crystal conducts best. With the transitions between bands, the lowest plasmon lies at 1.26 eV, where that polarisation's ε₁ rises through zero and ε₂, with the free electrons' part, is 0.64.", "Up to 8 eV, the mean ε₂ of the transitions between bands has local peaks of 1.7 at 1.0 eV and 9.7 at 5.4 eV. For light polarised in the direction in which the crystal conducts best, the ε₂ of the transitions between bands is already over 1 at 0.3 eV, the lowest energy that is looked at, so no onset is given. But it falls under 1 higher up. Counting only energies below 5 eV, it stays there longest from 0.36 eV, and that stretch ends at 2.94 eV. It stays under 1 from the plasmon up to 2.94 eV, which is a clear window of 1.68 eV.", "At 633 nm, depending on the polarisation, the reflectance runs from 12 to 14%, a contrast of 3 points by the unrounded values.", "Between 0.5 and 5 eV, a small sphere of it in water absorbs with its most prominent peak at 1.03 eV, where its cross-section for each volume is 52 μm² per μm³ and ε is −3.4 + 1.1i for the polarisation that absorbs most. The sphere's plasmon needs ε₁ near −3.5 and a small ε₂.", "From 5.94 eV to 6.93 eV, ε₁ is negative for one polarisation and positive for another, and that is the widest of several such stretches. But to count as hyperbolic it has to be larger in size than ε₂ in both, and no such range is 0.05 eV wide. Within that stretch it comes nearest at 6.36 eV, where ε is −0.47 + 6.8i along a and 0.82 + 7.4i perpendicular to the ab plane."]}, "run_times": {"this_property": ["r²SCAN+rVV10 single point with independent-particle optics (8 atoms, 240 k-points, 120-point k-mesh for the optics, 145 bands, k·p interpolation between the k-points): 43 s on 16 vCPUs (AMD EPYC)."]}}